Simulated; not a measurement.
{"formula": "NbMo2", "space_group": "I4/mmm", "property": "optical response and colour of a metal", "method": {"name": "r²SCAN", "program": "dft", "known_error": "In our tests on 21 metals, its reflectance near 633 nm missed the measured one by 4 percentage points in the median, but by 19 to 28 in copper, TiN and AuAl₂, and in an earlier test by 38 in VN."}, "notes": ["The spectrum is that of independent particles, without local fields or spin–orbit coupling. The free electrons' damping isn't calculated, but taken as 0.1 eV. The transitions between bands are smeared by 0.1 eV, and their lifetimes, which would smooth peaks and dips, are left out.", "A reflectance is a flat surface's at normal incidence, and the colour is that of its mirror reflection in daylight. They and ε are means over polarisations. The film is free-standing and has that mean ε, and the sunlight is AM1.5G. The sphere is far smaller than the wavelength, and a value for a range is a mean over photon energy. The dip is the lowest clear local minimum from 390 to 750 nm, and its place is only rough.", "The lowest plasmon is taken as the first energy at which ε₁ rises through zero with an ε₂ under 2, or under 5 if that zero is sharp. The strongest peak of energy loss can lie far higher. Over 8 eV ε₁ often grazes zero, so the plasmon can be many eV wide, and another zero could have counted. Its energy hasn't been tested against measurement."], "values": {"unscreened_plasma_energy_of_free_electrons_eV": 7.29, "least_unscreened_plasma_energy_over_polarisations_eV": 6.8, "polarisation_of_plasmon_and_onset": "none, as they are those of the mean ε", "lowest_plasmon_eV": 11.09, "interband_onset_eV": null, "reflectance_percent": {"450 nm": 60, "550 nm": 56, "633 nm": 58, "650 nm": 59}, "permittivity_at_633_nm": {"ε1": -0.69, "ε2": 26}, "dip_in_reflectance": {"wavelength_nm": 560, "reflectance_percent": 56}, "interband_ε2": {"0.5 eV": 44, "0.75 eV": 45, "1 eV": 42, "1.25 eV": 38, "1.5 eV": 32, "2 eV": 25, "3 eV": 22, "5 eV": 20}, "plasmonic_quality_−ε1/ε2_at_633_nm": 0.03, "colour_CIELAB": {"L*": 80, "a*": 0, "b*": -2, "C*": 2}, "sunlight_absorbed_by_an_opaque_piece_percent": 34, "daylight_through_a_10_nm_film_percent": 15, "width_of_hyperbolic_range_eV": 0.0, "absorption_of_a_small_sphere_in_water_um2_per_um3": {"400 to 700 nm": 9.8, "700 to 1350 nm": 3.8}, "mean_interband_ε2_from_800_to_2500_nm": 40}, "structure": {"cell": {"a": 3.193, "c": 9.633}, "sites": [["Nb", "2a", 0, 0, 0], ["Mo", "4e", 0, 0, 0.3293]], "relaxed_in": "r²SCAN", "starting_structure": "a calculated one from the Open Quantum Materials Database"}, "ground_state": {"method": "r²SCAN", "program": "dft", "energy_above_hull_meV_per_atom": 0, "magnetic_order": "none"}, "notes_on_the_results": {"notes": ["The free electrons' plasma energy is 7.29 eV (7.5 across c and 6.8 along c). The mean ε₁ first rises through zero at 2.01 eV, but with an ε₂ of 26 that is too damped to count as a plasmon. The lowest zero that is sharp, or has little loss, is the plasmon at 11.09 eV.", "Up to 8 eV, the mean ε₂ of the transitions between bands has local peaks of 32 at 2.5 eV and 25 at 4.6 eV. It is already over 1 at 0.3 eV, the lowest energy that is looked at, so no onset is given. A clear window, in which it stays under 1 just above the plasmon, is looked for only where the plasmon lies under 5 eV.", "At 633 nm, depending on the polarisation, it reflects 57% across c and 60% along c, a contrast of 3 points.", "The absorption of a small sphere of it in water has no strong, clear peak between 0.5 and 5 eV, but rises to 23 μm² per μm³ by 5 eV. The sphere's plasmon needs ε₁ near −3.5 and a small ε₂.", "From 3.32 eV to 3.49 eV, ε₁ is negative for one polarisation and positive for another, and that is the widest of several such stretches. But to count as hyperbolic it has to be larger in size than ε₂ in both, and no such range is 0.05 eV wide. Within that stretch it comes nearest at 3.37 eV, where ε is −0.65 + 21i across c and 0.68 + 20i along c."]}, "run_times": {"this_property": ["r²SCAN single point with independent-particle optics (3 atoms, 1,200 k-points, 31 empty bands, k·p interpolation between the k-points): 6.1 min on 4 vCPUs (AMD EPYC)."]}}